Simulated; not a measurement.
{"material": "amorphous AlScO₃ on In₂AsP", "family": "amorphous insulators on silicon, germanium and other cubic channels", "design": {"channel": "In2AsP", "host": "Al", "guest": "Sc", "share": 0.5, "nitrogen": 0}, "what": "one periodic stack of amorphous AlScO₃ and In₂AsP(001), with two interfaces", "formula": "Al33In48Sc33As20O111P20", "method": "A stack is periodic, with two abrupt interfaces on In₂AsP(001), and has no native oxide, interlayer, hydrogen or fixed charge. Both of the channel's faces end in In. The insulator has just enough extra anions to take the electrons of the faces' cut bonds. The channel is an unstrained, ordered cell of eight atoms, and not a random alloy. The insulator was melted and quenched between the faces by the learned potential PET-MAD, with every mass set to 25 u, under restraints that keep the channel whole, its back bonds free of anions, the anions apart and the film unpolarised. Then r²SCAN relaxed it for up to about eight steps at one k-point, with the channel's inner planes held, and lined up the two sides by the potentials at their atoms. The insulator's edges are medians over 6 cells of the glass alone, which PET-MAD quenched and r²SCAN relaxed. They are from PBE0 with 1/ε∞ of exact exchange, in one snapshot of PET-MAD's zero-point and 300 K vibrations. The channel's edges are HSE06's at r²SCAN's lattice, with the valence edge raised as spin–orbit coupling raises r²SCAN's. The code is our DFT code, but for the channel's lattice and spin–orbit shift and the glass's ε∞, which are VASP's.", "check_against_measurements": {"summary": "This method failed its check, against internal photoemission from one group on 12 channels and photoemission from seven groups on silicon. Between channels, a change in the insulator's conduction edge over the channel's valence edge was 0.68 eV off (root mean square), where 0.5 was allowed and predicting no change gives 0.70. A change of insulator was 0.69 eV off for electrons, against 0.64, and 0.87 for holes, against 0.92. Without silica, both were about twice as far off as predicting no change. Against internal photoemission, the conduction edges of insulators other than silica lay 0.5 eV too low on silicon, on average, and 0.5 eV too high on germanium. Barriers for holes were 0.7 eV too high on average, and Al₂O₃'s and HfO₂'s on silicon 0.9 to 2.3 eV too high. Nine of the alloy channels weren't compared, SiGe among them. The channel's gap, which the barrier for electrons subtracts, is unchecked, as are the density, the permittivity and the bonds.", "properties": {}}, "caveats": ["The potential feels no long-range field, and it sets where the ions near the interface end up, and so the interface's dipole. Melting eight pairs again in r²SCAN moved their mean barriers by up to 0.7 eV, and the standard errors leave that out.", "A stack has a gap if r²SCAN gives it over 0.3 eV at its one k-point. The others are averaged in, and the mean is unsound if they are the majority.", "By our own rule, a cell is partly crystallised if its cations' strongest Bragg peak is over half a perfect crystal's. Glassy ones have 0.15 to 0.4 of it, and some lie between.", "The hybrid's gaps of these glasses can miss those of real films by about 2 eV either way. Silica's is 9.9 eV against a measured 8.9 (Afanas'ev and Stesmans, 2000)."], "this_stack": {"electron_barrier_ev": 3.239, "hole_barrier_ev": 2.547, "r2scan_gap_at_one_k_point_ev": 1.576}, "mean_of_all_stacks": {"electron_barrier_ev": 3.241, "hole_barrier_ev": 2.546, "percent_with_a_gap": 100.0}, "partly_crystallised": false, "strongest_bragg_peak_of_the_cations": 0.17, "mean_atom_of_the_channel_faces": {"bonds_to_insulator_anions": 2.312, "bonds_to_insulator_cations": 0.562, "bonds_along_the_face": 0.0, "share_with_under_four_bonds": 0.0}, "largest_force_left_ev_angstrom": 0.112, "quench_ps": 13.8, "structure_from_learned_potential": {"lattice_angstrom": [[12.012, 0.0, 0.0], [0.0, 12.012, 0.0], [0.0, 0.0, 33.142]], "sites_fractional": [["In", 0.9848, 0.0006, 0.4597], ["In", 0.2774, 0.2894, 0.4528], ["In", 0.9742, 0.4788, 0.4515], ["In", 0.2949, 0.7923, 0.4514], ["In", 0.5159, 0.0172, 0.4394], ["In", 0.7406, 0.2624, 0.4634], ["In", 0.5138, 0.4749, 0.4453], ["In", 0.7669, 0.7807, 0.4537], ["P", 0.1259, 0.3813, 0.409], ["As", 0.3687, 0.139, 0.4039], ["P", 0.1282, 0.8829, 0.4134], ["As", 0.3817, 0.6239, 0.4091], ["P", 0.6431, 0.3667, 0.4035], ["As", 0.875, 0.1372, 0.4113], ["P", 0.6358, 0.8773, 0.4034], ["As", 0.8761, 0.6345, 0.4086], ["In", 0.0073, 0.2499, 0.3635], ["In", 0.2423, 0.0016, 0.3625], ["In", 0.0125, 0.755, 0.364], ["In", 0.2464, 0.5058, 0.3626], ["In", 0.5083, 0.2529, 0.36], ["In", 0.7574, 0.0101, 0.3621], ["In", 0.5075, 0.7495, 0.362], ["In", 0.7521, 0.5089, 0.3613], ["P", 0.125, 0.125, 0.3171], ["As", 0.375, 0.375, 0.3171], ["P", 0.125, 0.625, 0.3171], ["As", 0.375, 0.875, 0.3171], ["P", 0.625, 0.125, 0.3171], ["As", 0.875, 0.375, 0.3171], ["P", 0.625, 0.625, 0.3171], ["As", 0.875, 0.875, 0.3171], ["In", 0.004, 0.0, 0.2718], ["In", 0.246, 0.25, 0.2718], ["In", 0.004, 0.5, 0.2718], ["In", 0.246, 0.75, 0.2718], ["In", 0.504, 0.0, 0.2718], ["In", 0.746, 0.25, 0.2718], ["In", 0.504, 0.5, 0.2718], ["In", 0.746, 0.75, 0.2718], ["P", 0.125, 0.375, 0.2265], ["As", 0.375, 0.125, 0.2265], ["P", 0.125, 0.875, 0.2265], ["As", 0.375, 0.625, 0.2265], ["P", 0.625, 0.375, 0.2265], ["As", 0.875, 0.125, 0.2265], ["P", 0.625, 0.875, 0.2265], ["As", 0.875, 0.625, 0.2265], ["In", 0.004, 0.25, 0.1812], ["In", 0.246, 0.0, 0.1812], ["In", 0.004, 0.75, 0.1812], ["In", 0.246, 0.5, 0.1812], ["In", 0.504, 0.25, 0.1812], ["In", 0.746, 0.0, 0.1812], ["In", 0.504, 0.75, 0.1812], ["In", 0.746, 0.5, 0.1812], ["P", 0.125, 0.125, 0.1359], ["As", 0.375, 0.375, 0.1359], ["P", 0.125, 0.625, 0.1359], ["As", 0.375, 0.875, 0.1359], ["P", 0.625, 0.125, 0.1359], ["As", 0.875, 0.375, 0.1359], ["P", 0.625, 0.625, 0.1359], ["As", 0.875, 0.875, 0.1359], ["In", 0.0054, 0.9944, 0.0897], ["In", 0.2488, 0.2507, 0.0913], ["In", 0.0083, 0.4996, 0.0916], ["In", 0.2477, 0.7491, 0.0892], ["In", 0.5089, 0.0011, 0.0899], ["In", 0.7426, 0.2489, 0.0889], ["In", 0.5026, 0.5052, 0.0892], ["In", 0.7448, 0.7526, 0.0902], ["P", 0.1383, 0.3845, 0.0462], ["As", 0.381, 0.1348, 0.0443], ["P", 0.1262, 0.8767, 0.0408], ["As", 0.3636, 0.6167, 0.0429], ["P", 0.6244, 0.3783, 0.0445], ["As", 0.8694, 0.1093, 0.0432], ["P", 0.6349, 0.8836, 0.0443], ["As", 0.8811, 0.6242, 0.0458], ["In", 0.0122, 0.2467, 0.0132], ["In", 0.2515, 0.011, 0.9996], ["In", 0.03, 0.7183, 0.0003], ["In", 0.2447, 0.4797, 0.9857], ["In", 0.4761, 0.2804, 0.9962], ["In", 0.757, 0.9963, 0.9859], ["In", 0.4778, 0.7739, 0.0102], ["In", 0.7706, 0.4809, 0.0017], ["Al", 0.3769, 0.3873, 0.6667], ["O", 0.7758, 0.7172, 0.8894], ["O", 0.8058, 0.5162, 0.7346], ["O", 0.4047, 0.7865, 0.7459], ["Al", 0.7064, 0.733, 0.9414], ["Al", 0.1361, 0.2416, 0.9326], ["O", 0.4056, 0.1781, 0.8516], ["Al", 0.9223, 0.0593, 0.7279], ["Sc", 0.3336, 0.4767, 0.7599], ["O", 0.2015, 0.2429, 0.5049], ["O", 0.2022, 0.1643, 0.8924], ["O", 0.8365, 0.1806, 0.5107], ["Sc", 0.2876, 0.8435, 0.7067], ["O", 0.5777, 0.7398, 0.8112], ["Al", 0.6895, 0.0195, 0.7778], ["O", 0.4017, 0.1442, 0.744], ["Al", 0.7626, 0.227, 0.7227], ["O", 0.2538, 0.7349, 0.6091], ["O", 0.9265, 0.2064, 0.7325], ["Al", 0.6553, 0.1743, 0.9311], ["O", 0.1687, 0.6355, 0.9725], ["O", 0.5902, 0.9494, 0.5332], ["O", 0.7752, 0.6918, 0.6788], ["O", 0.6602, 0.9008, 0.6715], ["Sc", 0.4786, 0.3971, 0.9223], ["Al", 0.6295, 0.3283, 0.5663], ["O", 0.1991, 0.1412, 0.7982], ["Al", 0.5103, 0.6994, 0.7636], ["O", 0.1928, 0.5972, 0.8883], ["Sc", 0.2476, 0.5418, 0.6084], ["Sc", 0.5637, 0.8879, 0.6188], ["O", 0.536, 0.7322, 0.6477], ["Al", 0.6603, 0.2377, 0.8342], ["O", 0.8072, 0.3191, 0.6837], ["Sc", 0.2266, 0.0879, 0.531], ["Sc", 0.7446, 0.0358, 0.519], ["O", 0.2324, 0.524, 0.8151], ["O", 0.4927, 0.7786, 0.573], ["Sc", 0.9862, 0.0895, 0.5643], ["Al", 0.8713, 0.4504, 0.6931], ["Sc", 0.5369, 0.5443, 0.8366], ["Sc", 0.1679, 0.2542, 0.6238], ["O", 0.0452, 0.5851, 0.4943], ["O", 0.1142, 0.979, 0.8342], ["O", 0.2245, 0.3812, 0.5847], ["O", 0.174, 0.349, 0.758], ["Sc", 0.7444, 0.7694, 0.823], ["O", 0.7956, 0.1701, 0.9442], ["O", 0.2534, 0.7198, 0.5061], ["O", 0.6121, 0.1241, 0.478], ["O", 0.3702, 0.3211, 0.7862], ["Sc", 0.5788, 0.0288, 0.6944], ["Sc", 0.6457, 0.784, 0.5475], ["Sc", 0.7829, 0.4329, 0.7915], ["Al", 0.1676, 0.3576, 0.5364], ["O", 0.0202, 0.3923, 0.5373], ["O", 0.3683, 0.5911, 0.565], ["Al", 0.8715, 0.2943, 0.9379], ["Al", 0.183, 0.5961, 0.515], ["Al", 0.1297, 0.175, 0.8445], ["Sc", 0.5286, 0.2751, 0.7464], ["O", 0.8327, 0.3948, 0.9006], ["O", 0.8049, 0.8487, 0.9498], ["O", 0.6687, 0.633, 0.5831], ["Al", 0.0877, 0.9935, 0.6539], ["O", 0.622, 0.6955, 0.7297], ["O", 0.5317, 0.0543, 0.632], ["Al", 0.8951, 0.7959, 0.9098], ["O", 0.4244, 0.8945, 0.4739], ["O", 0.1752, 0.824, 0.906], ["O", 0.3818, 0.412, 0.869], ["Sc", 0.1004, 0.7471, 0.6299], ["O", 0.6577, 0.2658, 0.615], ["Sc", 0.415, 0.9691, 0.7622], ["O", 0.001, 0.003, 0.7684], ["O", 0.4038, 0.1071, 0.5069], ["Al", 0.3483, 0.1534, 0.9001], ["O", 0.8591, 0.4898, 0.6417], ["Al", 0.4764, 0.8081, 0.8435], ["O", 0.0729, 0.034, 0.5118], ["Al", 0.2512, 0.6552, 0.8417], ["O", 0.1582, 0.7539, 0.8254], ["Sc", 0.7065, 0.5372, 0.5356], ["Sc", 0.3283, 0.7714, 0.5599], ["O", 0.9947, 0.7166, 0.9358], ["O", 0.9584, 0.0079, 0.6803], ["O", 0.4007, 0.5086, 0.6385], ["O", 0.5586, 0.8818, 0.8789], ["O", 0.7714, 0.3858, 0.5631], ["O", 0.2048, 0.5585, 0.7344], ["O", 0.5743, 0.7743, 0.9555], ["Al", 0.4446, 0.9693, 0.5207], ["O", 0.7397, 0.5923, 0.9531], ["O", 0.5415, 0.5448, 0.5001], ["O", 0.6132, 0.124, 0.8038], ["O", 0.1221, 0.5929, 0.5651], ["O", 0.5795, 0.9591, 0.7506], ["Al", 0.1426, 0.503, 0.6912], ["O", 0.4288, 0.3343, 0.4818], ["O", 0.8295, 0.9282, 0.4817], ["O", 0.2263, 0.3943, 0.6686], ["Al", 0.6428, 0.7572, 0.6816], ["O", 0.6171, 0.1874, 0.7046], ["O", 0.3926, 0.246, 0.9362], ["Sc", 0.9401, 0.3183, 0.8546], ["O", 0.401, 0.9647, 0.6934], ["Sc", 0.0943, 0.4728, 0.7816], ["Sc", 0.3263, 0.1171, 0.6839], ["Al", 0.5248, 0.1954, 0.617], ["Sc", 0.9367, 0.9994, 0.8271], ["O", 0.5544, 0.4563, 0.5722], ["O", 0.7725, 0.9426, 0.8127], ["O", 0.3234, 0.94, 0.549], ["Sc", 0.7421, 0.5312, 0.893], ["O", 0.9339, 0.7626, 0.6183], ["O", 0.1403, 0.1589, 0.9771], ["O", 0.384, 0.9027, 0.9803], ["O", 0.1481, 0.8633, 0.6707], ["O", 0.4313, 0.3893, 0.7158], ["Sc", 0.8632, 0.915, 0.6188], ["O", 0.3947, 0.6877, 0.8495], ["Al", 0.113, 0.8514, 0.8601], ["O", 0.4129, 0.4418, 0.9745], ["Al", 0.1421, 0.6935, 0.9241], ["Al", 0.5097, 0.2156, 0.5078], ["O", 0.2467, 0.465, 0.5083], ["O", 0.6129, 0.0459, 0.9546], ["Sc", 0.8207, 0.6385, 0.6165], ["O", 0.7151, 0.6951, 0.5038], ["O", 0.0309, 0.2746, 0.652], ["Al", 0.7687, 0.6564, 0.7321], ["O", 0.9158, 0.2359, 0.5809], ["O", 0.9821, 0.1524, 0.8418], ["O", 0.8347, 0.0081, 0.5684], ["O", 0.8146, 0.7227, 0.7756], ["O", 0.4055, 0.2481, 0.6469], ["Sc", 0.5163, 0.0419, 0.8551], ["O", 0.4669, 0.5639, 0.7788], ["O", 0.775, 0.0704, 0.7378], ["O", 0.1897, 0.3816, 0.9339], ["O", 0.707, 0.5475, 0.8299], ["Al", 0.2689, 0.2274, 0.7623], ["O", 0.4102, 0.0251, 0.9043], ["O", 0.9992, 0.2604, 0.9159], ["Sc", 0.5028, 0.9251, 0.9371], ["Sc", 0.0629, 0.2761, 0.7102], ["O", 0.199, 0.0886, 0.6475], ["O", 0.5779, 0.5149, 0.8946], ["O", 0.9458, 0.4402, 0.808], ["O", 0.6007, 0.3018, 0.9491], ["O", 0.6292, 0.1642, 0.8794], ["O", 0.1275, 0.5961, 0.6517], ["O", 0.1438, 0.1634, 0.5734], ["O", 0.8917, 0.3606, 0.9845], ["O", 0.0248, 0.9698, 0.6062], ["O", 0.5639, 0.3507, 0.826], ["O", 0.9564, 0.8647, 0.8685], ["O", 0.2017, 0.1774, 0.7172], ["O", 0.0144, 0.4485, 0.7112], ["O", 0.8685, 0.5844, 0.5592], ["Al", 0.145, 0.0073, 0.7827], ["Al", 0.4257, 0.3109, 0.8341], ["Sc", 0.2151, 0.4355, 0.8755], ["O", 0.6278, 0.3143, 0.5112], ["Sc", 0.5052, 0.6082, 0.6049], ["Sc", 0.4275, 0.4641, 0.5314], ["O", 0.1186, 0.3275, 0.8456], ["O", 0.6949, 0.3169, 0.7581], ["O", 0.7147, 0.8435, 0.5976], ["O", 0.428, 0.9316, 0.8196], ["Al", 0.8827, 0.3138, 0.5348], ["O", 0.2405, 0.9434, 0.7511], ["Al", 0.9966, 0.5408, 0.5438], ["O", 0.5072, 0.2285, 0.5639], ["O", 0.7918, 0.2924, 0.829], ["O", 0.853, 0.3943, 0.4856], ["Sc", 0.8266, 0.3204, 0.6224]]}, "structure_after_r2scan": {"lattice_angstrom": [[12.012, 0.0, 0.0], [0.0, 12.012, 0.0], [0.0, 0.0, 33.142]], "sites_fractional": [["In", 0.9793, 0.9899, 0.4588], ["In", 0.2675, 0.2869, 0.4546], ["In", 0.9576, 0.4665, 0.4513], ["In", 0.2846, 0.7805, 0.4512], ["In", 0.5058, 0.0093, 0.4398], ["In", 0.7279, 0.2559, 0.4649], ["In", 0.5061, 0.4682, 0.4473], ["In", 0.7577, 0.7683, 0.4543], ["P", 0.1178, 0.3765, 0.4093], ["As", 0.3616, 0.1359, 0.4051], ["P", 0.1232, 0.8762, 0.4126], ["As", 0.3782, 0.6173, 0.4094], ["P", 0.6359, 0.3619, 0.4045], ["As", 0.8715, 0.1341, 0.4126], ["P", 0.63, 0.8726, 0.4041], ["As", 0.8696, 0.6278, 0.4085], ["In", 0.0025, 0.2443, 0.3634], ["In", 0.2394, 0.9981, 0.3627], ["In", 0.0071, 0.7494, 0.3638], ["In", 0.2415, 0.5009, 0.363], ["In", 0.5021, 0.247, 0.3607], ["In", 0.7541, 0.0067, 0.3632], ["In", 0.5035, 0.7458, 0.3622], ["In", 0.7461, 0.5029, 0.3615], ["P", 0.125, 0.125, 0.3171], ["As", 0.375, 0.375, 0.3171], ["P", 0.125, 0.625, 0.3171], ["As", 0.375, 0.875, 0.3171], ["P", 0.625, 0.125, 0.3171], ["As", 0.875, 0.375, 0.3171], ["P", 0.625, 0.625, 0.3171], ["As", 0.875, 0.875, 0.3171], ["In", 0.004, 0.0, 0.2718], ["In", 0.246, 0.25, 0.2718], ["In", 0.004, 0.5, 0.2718], ["In", 0.246, 0.75, 0.2718], ["In", 0.504, 0.0, 0.2718], ["In", 0.746, 0.25, 0.2718], ["In", 0.504, 0.5, 0.2718], ["In", 0.746, 0.75, 0.2718], ["P", 0.125, 0.375, 0.2265], ["As", 0.375, 0.125, 0.2265], ["P", 0.125, 0.875, 0.2265], ["As", 0.375, 0.625, 0.2265], ["P", 0.625, 0.375, 0.2265], ["As", 0.875, 0.125, 0.2265], ["P", 0.625, 0.875, 0.2265], ["As", 0.875, 0.625, 0.2265], ["In", 0.004, 0.25, 0.1812], ["In", 0.246, 0.0, 0.1812], ["In", 0.004, 0.75, 0.1812], ["In", 0.246, 0.5, 0.1812], ["In", 0.504, 0.25, 0.1812], ["In", 0.746, 0.0, 0.1812], ["In", 0.504, 0.75, 0.1812], ["In", 0.746, 0.5, 0.1812], ["P", 0.125, 0.125, 0.1359], ["As", 0.375, 0.375, 0.1359], ["P", 0.125, 0.625, 0.1359], ["As", 0.375, 0.875, 0.1359], ["P", 0.625, 0.125, 0.1359], ["As", 0.875, 0.375, 0.1359], ["P", 0.625, 0.625, 0.1359], ["As", 0.875, 0.875, 0.1359], ["In", 0.0038, 0.9952, 0.0902], ["In", 0.2476, 0.2503, 0.0914], ["In", 0.005, 0.5015, 0.0919], ["In", 0.2471, 0.7476, 0.0893], ["In", 0.5072, 0.0019, 0.0903], ["In", 0.7417, 0.2488, 0.0891], ["In", 0.5009, 0.5054, 0.0897], ["In", 0.7426, 0.7541, 0.0908], ["P", 0.1308, 0.381, 0.0472], ["As", 0.3746, 0.1287, 0.045], ["P", 0.1197, 0.8716, 0.0419], ["As", 0.3577, 0.6102, 0.0432], ["P", 0.6162, 0.3731, 0.0453], ["As", 0.8618, 0.1036, 0.0443], ["P", 0.631, 0.8826, 0.045], ["As", 0.872, 0.6211, 0.0466], ["In", 0.0029, 0.2426, 0.0153], ["In", 0.2426, 0.0054, 0.0009], ["In", 0.0204, 0.7144, 0.0019], ["In", 0.2333, 0.4717, 0.9864], ["In", 0.4668, 0.2739, 0.9974], ["In", 0.7484, 0.9927, 0.9861], ["In", 0.472, 0.7697, 0.0134], ["In", 0.7604, 0.4766, 0.0033], ["Al", 0.3565, 0.3712, 0.6673], ["O", 0.7624, 0.708, 0.8912], ["O", 0.7905, 0.5006, 0.7366], ["O", 0.3876, 0.7735, 0.7484], ["Al", 0.6939, 0.7253, 0.943], ["Al", 0.125, 0.2341, 0.9352], ["O", 0.3912, 0.1682, 0.8544], ["Al", 0.9131, 0.0559, 0.7356], ["Sc", 0.3151, 0.4626, 0.7611], ["O", 0.1919, 0.2277, 0.5053], ["O", 0.1882, 0.1515, 0.8964], ["O", 0.8243, 0.17, 0.5105], ["Sc", 0.2663, 0.8314, 0.7116], ["O", 0.5591, 0.7276, 0.8129], ["Al", 0.6734, 0.0064, 0.7805], ["O", 0.3844, 0.1317, 0.746], ["Al", 0.7439, 0.2134, 0.7266], ["O", 0.2324, 0.7222, 0.607], ["O", 0.9163, 0.203, 0.7394], ["Al", 0.6412, 0.1652, 0.9326], ["O", 0.1564, 0.6272, 0.9749], ["O", 0.5819, 0.9308, 0.5289], ["O", 0.7557, 0.6737, 0.6798], ["O", 0.633, 0.8803, 0.6742], ["Sc", 0.4627, 0.3879, 0.9235], ["Al", 0.6192, 0.3117, 0.5695], ["O", 0.1843, 0.131, 0.8018], ["Al", 0.4919, 0.6846, 0.7658], ["O", 0.1765, 0.5888, 0.8901], ["Sc", 0.2313, 0.5292, 0.6077], ["Sc", 0.5413, 0.8684, 0.621], ["O", 0.5177, 0.7101, 0.6488], ["Al", 0.6446, 0.2266, 0.8358], ["O", 0.791, 0.3013, 0.6872], ["Sc", 0.2187, 0.0726, 0.5305], ["Sc", 0.7346, 0.0206, 0.5153], ["O", 0.2084, 0.5164, 0.8163], ["O", 0.4787, 0.7626, 0.5739], ["Sc", 0.9778, 0.0698, 0.5642], ["Al", 0.8556, 0.4323, 0.6957], ["Sc", 0.5201, 0.531, 0.8389], ["Sc", 0.1406, 0.2408, 0.6232], ["O", 0.0326, 0.5682, 0.494], ["O", 0.1033, 0.9793, 0.8414], ["O", 0.2064, 0.3648, 0.5857], ["O", 0.1611, 0.3376, 0.7602], ["Sc", 0.7263, 0.7525, 0.8243], ["O", 0.7815, 0.1605, 0.9468], ["O", 0.2414, 0.7029, 0.505], ["O", 0.6032, 0.1167, 0.478], ["O", 0.3565, 0.3084, 0.7883], ["Sc", 0.556, 0.0123, 0.6957], ["Sc", 0.6306, 0.7671, 0.5477], ["Sc", 0.7675, 0.421, 0.7941], ["Al", 0.1555, 0.3414, 0.5366], ["O", 0.0077, 0.3737, 0.5375], ["O", 0.3557, 0.5758, 0.5652], ["Al", 0.8571, 0.2861, 0.941], ["Al", 0.1709, 0.579, 0.5138], ["Al", 0.1126, 0.1545, 0.8489], ["Sc", 0.5095, 0.2616, 0.7468], ["O", 0.8184, 0.3846, 0.9032], ["O", 0.7924, 0.8408, 0.9512], ["O", 0.6577, 0.6163, 0.5834], ["Al", 0.0712, 0.9838, 0.6581], ["O", 0.6032, 0.6763, 0.7316], ["O", 0.5119, 0.0369, 0.6335], ["Al", 0.8821, 0.7853, 0.912], ["O", 0.4126, 0.8836, 0.4725], ["O", 0.1623, 0.8172, 0.9114], ["O", 0.3646, 0.4037, 0.8702], ["Sc", 0.0855, 0.7361, 0.6317], ["O", 0.6461, 0.2444, 0.6172], ["Sc", 0.3989, 0.9574, 0.7648], ["O", 0.9864, 0.9918, 0.7758], ["O", 0.3965, 0.0935, 0.5069], ["Al", 0.3343, 0.1437, 0.9027], ["O", 0.846, 0.4699, 0.6442], ["Al", 0.4589, 0.7966, 0.8455], ["O", 0.0653, 0.0164, 0.512], ["Al", 0.232, 0.647, 0.8432], ["O", 0.1439, 0.7531, 0.8297], ["Sc", 0.701, 0.5197, 0.5356], ["Sc", 0.3147, 0.755, 0.559], ["O", 0.9813, 0.7052, 0.9379], ["O", 0.9582, 0.0109, 0.6893], ["O", 0.379, 0.4926, 0.6391], ["O", 0.5415, 0.8695, 0.8811], ["O", 0.7617, 0.3678, 0.5667], ["O", 0.1888, 0.5454, 0.7344], ["O", 0.5628, 0.7657, 0.958], ["Al", 0.4352, 0.9544, 0.5196], ["O", 0.7273, 0.5848, 0.9546], ["O", 0.5359, 0.5324, 0.5031], ["O", 0.5965, 0.1117, 0.8062], ["O", 0.111, 0.5734, 0.5636], ["O", 0.5638, 0.9477, 0.7527], ["Al", 0.1266, 0.4883, 0.6914], ["O", 0.421, 0.3242, 0.4831], ["O", 0.8229, 0.9187, 0.478], ["O", 0.2047, 0.3723, 0.6706], ["Al", 0.6222, 0.7366, 0.6833], ["O", 0.6014, 0.1692, 0.7078], ["O", 0.3792, 0.2365, 0.9387], ["Sc", 0.9255, 0.3066, 0.8572], ["O", 0.3789, 0.9523, 0.6967], ["Sc", 0.0748, 0.4616, 0.781], ["Sc", 0.308, 0.1063, 0.6854], ["Al", 0.5106, 0.1785, 0.6185], ["Sc", 0.916, 0.9882, 0.8323], ["O", 0.5398, 0.438, 0.5755], ["O", 0.7543, 0.9278, 0.816], ["O", 0.3149, 0.9241, 0.5481], ["Sc", 0.7262, 0.5209, 0.8952], ["O", 0.9184, 0.7425, 0.6177], ["O", 0.1325, 0.1542, 0.9805], ["O", 0.3755, 0.8959, 0.9839], ["O", 0.1337, 0.8516, 0.6728], ["O", 0.4095, 0.3754, 0.7168], ["Sc", 0.8457, 0.8909, 0.6127], ["O", 0.3758, 0.677, 0.8511], ["Al", 0.1016, 0.8485, 0.8656], ["O", 0.4011, 0.4332, 0.9762], ["Al", 0.1291, 0.6838, 0.9265], ["Al", 0.5002, 0.2037, 0.5093], ["O", 0.2352, 0.4471, 0.5081], ["O", 0.5996, 0.0379, 0.9566], ["Sc", 0.8068, 0.6152, 0.6177], ["O", 0.7108, 0.6818, 0.5049], ["O", 0.0027, 0.2649, 0.6529], ["Al", 0.7508, 0.6401, 0.7333], ["O", 0.9067, 0.2142, 0.5814], ["O", 0.9624, 0.1404, 0.847], ["O", 0.8288, 0.9819, 0.5627], ["O", 0.796, 0.7082, 0.7764], ["O", 0.3931, 0.2331, 0.6491], ["Sc", 0.5013, 0.031, 0.8575], ["O", 0.4483, 0.5495, 0.7813], ["O", 0.7653, 0.0633, 0.7439], ["O", 0.1782, 0.3742, 0.9352], ["O", 0.6913, 0.5378, 0.8324], ["Al", 0.2529, 0.2144, 0.7651], ["O", 0.3964, 0.0157, 0.9071], ["O", 0.9863, 0.2516, 0.921], ["Sc", 0.4903, 0.9158, 0.9394], ["Sc", 0.0495, 0.2618, 0.7114], ["O", 0.1788, 0.0823, 0.6496], ["O", 0.5616, 0.5074, 0.897], ["O", 0.9311, 0.4299, 0.8107], ["O", 0.588, 0.2939, 0.9498], ["O", 0.6171, 0.1515, 0.8811], ["O", 0.1139, 0.5818, 0.6519], ["O", 0.1336, 0.1431, 0.5737], ["O", 0.8773, 0.353, 0.9875], ["O", 0.0044, 0.9584, 0.6111], ["O", 0.5488, 0.3412, 0.831], ["O", 0.9461, 0.8574, 0.8725], ["O", 0.1849, 0.1624, 0.7207], ["O", 0.9995, 0.4351, 0.7134], ["O", 0.8584, 0.5652, 0.5604], ["Al", 0.131, 0.9961, 0.7885], ["Al", 0.41, 0.3003, 0.8363], ["Sc", 0.1967, 0.4257, 0.876], ["O", 0.6168, 0.3039, 0.5141], ["Sc", 0.4915, 0.5894, 0.6056], ["Sc", 0.4202, 0.4475, 0.5329], ["O", 0.1025, 0.3102, 0.8498], ["O", 0.6738, 0.3049, 0.7611], ["O", 0.6917, 0.8338, 0.5982], ["O", 0.412, 0.9212, 0.8222], ["Al", 0.8702, 0.2972, 0.537], ["O", 0.2233, 0.9297, 0.7565], ["Al", 0.9849, 0.5227, 0.5432], ["O", 0.4949, 0.2129, 0.5654], ["O", 0.776, 0.2827, 0.8312], ["O", 0.8354, 0.3908, 0.4887], ["Sc", 0.8227, 0.299, 0.6257]]}, "definitions": "The barrier for holes is the channel's valence edge less the insulator's, and that for electrons is the insulator's conduction edge less the channel's. By our own rule, the glass's valence edge passes over one filled level for every 20 anions, which in oxides usually puts it 0.2 to 0.7 eV under the highest, and with nitrogen can put it further. Its conduction edge passes over up to as many empty levels that are spread over fewer than ten atoms.", "run_times": ["r²SCAN and HSE06 on the channel's crystal in our DFT code (8 atoms): 118 s on 16 vCPUs (AMD EPYC).", "melt, quench and vibrations of the glass with PET-MAD, 6 runs (115 atoms): 2,733 to 3,621 s each on 4 vCPUs (AMD EPYC).", "r²SCAN relaxation of the glass in our DFT code, 6 runs (115 atoms): 91 to 997 s each on 16 vCPUs (AMD EPYC, Intel Xeon).", "levels of the glass in our DFT code, once with HSE06 and twice with dielectric-dependent PBE0, 6 runs (115 atoms): 231 to 349 s each on 16 vCPUs (AMD EPYC, Intel Xeon).", "melt and quench of the insulator on the channel with PET-MAD, 10 runs (265 atoms): 601 to 2,097 s each on 16 vCPUs (AMD EPYC, Intel Xeon).", "r²SCAN relaxation of the stack in our DFT code, 10 runs (265 atoms): 243 to 558 s each on 16 vCPUs (AMD EPYC, Intel Xeon)."]}